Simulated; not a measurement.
{"step": "CH3CCH* → CH3CC* + H*", "face": "RhAl(110)", "about": "Part of a network of reactions for the thermal atomic layer deposition of RhAl on itself. The slab was cut from the crystal at rev-vdW-DF2's lattice (a = 2.990 Å), and is 6.4 Å thick, with its lowest 50% of atoms held and Al and Rh outermost. In rev-vdW-DF2 it had the lowest surface energy of 8 endings of 5 low-index faces that aren't polar, each in its smallest cell, at chemical potentials midway between those of the film's equilibria with its two neighbouring solids. In rev-vdW-DF2's tests of this slab with Cl, CO and an adatom, a finer k-mesh than the energies' moved an energy of adsorption by up to 0.04 eV (2.3%), a wider cell (where the site was the same) by 0.009 eV (0.5%), and more held layers by 0.06 eV (3.7%), where the percentages are of those energies' mean size.", "method": "Plane-wave PAW DFT in our DFT code. rev-vdW-DF2 made the structures and vibrations, from starts that learned potentials proposed, and r²SCAN+rVV10, optB88-vdW and RPBE are single points on those structures. optB88-vdW is close kin to rev-vdW-DF2, so their agreement shows little, and RPBE has no dispersion, so it binds large fragments too weakly. A star marks what is adsorbed. Each fragment is alone in its cell on a clean face, where a film that grows is crowded and rough. Energies are electronic, with no zero-point energy unless they say so. The slab is Al32Rh32, with its lowest 32 atoms held, in a cell of 1.01 nm² by 22.5 Å, with a dipole correction. Its k-mesh is 2×2 shifted for structures and 3×3 for energies, which are extrapolated from a Gaussian smearing of 0.2 eV. Each energy had a search for lower electronic states. rev-vdW-DF2's also tested for a magnet, and the other methods have spin only where it found one. Wavenumbers are with the slab held still, so by the reduced mass the stretch of a bond to one of its atoms is too low, by up to about half where that atom is much the lighter. Reactants and products are each at their lowest found, and apart, from runs that aren't among those timed here. Free molecules and solids were relaxed in rev-vdW-DF2 too, in cells and meshes of their own, and each method has one cutoff for them and the slab. Atoms count as bonded within 1.22 times the sum of their covalent radii plus 0.1 Å, and hollows of different stacking aren't told apart.", "search": "The learned potential PET-MAD began 18 scans and 40 guesses with the bonds half made, and refined the lowest, which it also tried at 24 other places. Another learned potential climbed from 32 copies of the lowest tops. DFT tried 3 of the lowest paths, and a lower one may exist. Moves between sites and conformers are taken to be faster than the step. One calculator jumped between all these structures, which is the likely cause of any warning on its trajectory's energy.", "known_errors": ["Against 15 barriers of small molecules on Ru, Rh, Ir and NiAl, derived from measurements (three are those of functionals that match molecular beams, one of them RPBE), the mean absolute error was 0.41 eV (46% of the mean size) in rev-vdW-DF2, 0.50 (55%) in r²SCAN+rVV10, 0.35 (39%) in optB88-vdW and 0.16 (18%) in RPBE. On average rev-vdW-DF2 put the 7 from the gas 0.56 eV (77%) too low, the 5 splittings on the surface 0.29 eV (31%) too low and the 3 recombinations 0.28 eV (22%) too high. In rev-vdW-DF2, 29 differences between them of over 0.2 eV (0.87 on average) were 58% off, and 86% had the right sign. So rev-vdW-DF2 missed our pass mark (0.2 eV and 25%, with differences under 50% off and 85% right in sign). RPBE met it. Trends between faces are barely tested. No measured case had a halogen, a precursor or a large ligand, or was on Mo or a silicide.", "A random 162 steps were searched again on PET-MAD alone, about three times as hard and from another seed. In rev-vdW-DF2 its top was over 0.1 eV lower (about 14% of a typical barrier) in 24, and that much higher in 11. Only 10 of the lower ones were converged saddles that lead to the products, and those were at most 0.5 eV lower.", "As a test of the program alone, VASP made r²SCAN+rVV10 single points on the same structures for 1099 steps of smaller fragments without spin. Its barriers differed from our DFT code's by a mean 0.004 eV (0.6% of their mean size), and by at most 0.03."], "outcome": "The top is a saddle that was converged on DFT's forces, with a negative curvature along its mode. DFT relaxations from its two sides gave the structures before and after it. Those could stop at 0.05 eV/Å, so either may be a shelf and no true minimum.", "top_above_the_reactants_eV": {"rev-vdW-DF2": 1.35, "r²SCAN+rVV10": 1.42, "optB88-vdW": 1.4, "RPBE": 1.33, "range": "0.09 eV, 7% of their mean size (0.07 eV without RPBE)"}, "top_above_the_free_molecule_eV": {"rev-vdW-DF2": -0.97, "r²SCAN+rVV10": -1.17, "optB88-vdW": -0.8, "RPBE": -0.12, "range": "1.05 eV, 137% of their mean size (0.37 eV without RPBE)", "signs": "agree"}, "reaction_energy_eV": {"rev-vdW-DF2": 0.44, "r²SCAN+rVV10": 0.44, "optB88-vdW": 0.47, "RPBE": 0.51, "range": "0.07 eV, 15% of their mean size (0.03 eV without RPBE)", "signs": "agree"}, "rates": {"about": "By transition-state theory, at kT/h over the highest in free energy of the top and the two sides, with no tunnelling, diffusion or count of equivalent paths. Where two fragments meet, a constant is per site, and is to be multiplied by both coverages. The adsorbate's atoms vibrate harmonically on a rigid slab, with imaginary modes and those under 50 cm⁻¹ raised to that, which understates the entropy of what is loosely bound.", "°C": [200, 300, 400], "forward": {"rev-vdW-DF2_zero_point_change_to_the_top_eV": -0.17, "rev-vdW-DF2_prefactor_over_the_top_at_300_°C_per_s": "6.3e+13", "log10_rate_constant_per_s": {"rev-vdW-DF2": [1.1, 3.4, 5.1], "r²SCAN+rVV10": [0.3, 2.8, 4.5], "optB88-vdW": [0.5, 3.0, 4.7], "RPBE": [1.3, 3.6, 5.2], "range": [1.0, 0.8, 0.7], "range_without_RPBE": [0.8, 0.6, 0.6]}}, "backward": {"rev-vdW-DF2_zero_point_change_to_the_top_eV": -0.02, "rev-vdW-DF2_prefactor_over_the_top_at_300_°C_per_s": "3.4e+13", "log10_rate_constant_per_s": {"rev-vdW-DF2": [4.0, 5.8, 7.0], "r²SCAN+rVV10": [3.2, 5.1, 6.4], "optB88-vdW": [3.7, 5.5, 6.8], "RPBE": [5.0, 6.5, 7.6], "range": [1.8, 1.4, 1.2], "range_without_RPBE": [0.8, 0.7, 0.6]}}, "from_the_gas": {"about": "Of an ideal gas that is trapped at every collision, and then either leaves or takes this step, on 15 sites a nm².", "collisions_per_site_and_s_at_10_Pa": [13000.0, 12000.0, 11000.0], "log10_chance_per_collision": {"rev-vdW-DF2": [0.0, 0.0, 0.0], "r²SCAN+rVV10": [0.0, 0.0, 0.0], "optB88-vdW": [0.0, 0.0, 0.0], "RPBE": [-1.3, -1.6, -1.7], "range": [1.3, 1.6, 1.7], "range_without_RPBE": [0.0, 0.0, 0.0]}}}, "in_rev-vdW-DF2": {"apart": {"CH3CCH*": "C to 2 Al and 1 Rh (×2)", "CH3CC*": "C to 1 Al and 2 Rh (×2)", "H*": "H to 1 Al and 2 Rh"}, "along_the_path": {"before": {"eV_against_the_top_on_the_structures_mesh": -0.97, "parting_C1–H2_Å": 1.1, "bonded": "C to 1 Al and 1 Rh (×2)"}, "top": {"eV_against_the_top_on_the_structures_mesh": 0.0, "parting_C1–H2_Å": 1.55, "bonded": "C to 1 Al and 2 Rh; H to 1 Rh; C to 1 Rh"}, "after": {"eV_against_the_top_on_the_structures_mesh": -0.63, "parting_C1–H2_Å": 3.06, "bonded": "C to 1 Al and 2 Rh; H to 1 Al and 2 Rh; C to 1 Rh"}}, "at_the_top": {"bonds_to_the_slab_Å": {"C1–Rh(s)": [1.98, 2.25], "C1–Al(s)": [2.18], "H2–Rh(s)": [1.66], "C3–Rh(s)": [2.28]}, "own_bonds_Å": {"C1–C3": 1.28, "C3–C4": 1.47, "C4–H5": 1.1, "C4–H6": 1.1, "C4–H7": 1.1}, "bader_charge_e": -0.6, "bader_charges_e": {"C1": -0.59, "H2": 0.02, "C3": -0.23, "C4": 0.08, "H5": 0.04, "H6": 0.05, "H7": 0.04}, "work_function_eV": {"clean": 5.05, "with_it": 4.32}, "d_band_centre_of_the_bonded_atoms_when_clean_eV": -1.61, "largest_move_of_a_slab_atom_Å": 0.18, "wavenumbers_cm-1": "854i 56 115 124 230 255 284 320 355 496 940 997 1004 1349 1406 1414 1754 1824 2924 2981 3006", "structure_Å": "C1 0.00 0.00 1.34; H2 -0.05 -1.53 1.62; C3 0.49 1.00 1.98; C4 0.64 1.80 3.19; H5 0.27 2.83 3.03; H6 1.71 1.89 3.46; H7 0.09 1.36 4.04; Al(s) -1.32 1.11 0.01; Rh(s) 1.47 0.96 -0.07; Rh(s) -0.30 -1.42 -0.01"}}, "notes": ["No barrier was sought between the gas and its adsorbed state."], "run_times": ["a search for a fragment's poses with the learned potential PET-MAD (71 atoms): 335 s on 16 vCPUs (Intel Xeon).", "a search for a step's saddles with the learned potential PET-MAD (71 atoms): 868 s on 16 vCPUs (AMD EPYC).", "rev-vdW-DF2 search for a saddle and its ends in our DFT code, with the learned potential PET-MAD choosing the steps (71 atoms): 469 s on 16 vCPUs (AMD EPYC).", "rev-vdW-DF2 relaxation of a slab in our DFT code (64 atoms): 21 s on 16 vCPUs (AMD EPYC).", "rev-vdW-DF2 single point on a slab in our DFT code, with a search for lower electronic states, 3 runs (64 to 71 atoms): 12 to 141 s each on 16 vCPUs (AMD EPYC).", "r²SCAN+rVV10 single point on a slab in our DFT code, with a search for lower electronic states, 2 runs (64 to 71 atoms): 55 to 153 s each on 16 vCPUs (AMD EPYC, Intel Xeon).", "optB88-vdW single point on a slab in our DFT code, with a search for lower electronic states, 2 runs (64 to 71 atoms): 19 to 27 s each on 16 vCPUs (AMD EPYC).", "RPBE single point on a slab in our DFT code, with a search for lower electronic states, 2 runs (64 to 71 atoms): 16 to 41 s each on 16 vCPUs (AMD EPYC, Intel Xeon).", "searches for saddles and their ends with a learned potential, and not DFT (71 atoms): 18 s on one shared H100.", "rev-vdW-DF2 force constants of an adsorbate by finite differences in our DFT code, 2 runs (71 atoms): 204 to 516 s each on 16 vCPUs (AMD EPYC, Intel Xeon)."]}